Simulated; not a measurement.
{"formula": "Y3RhSn3Ge2", "space_group": "P-62m", "property": "relaxed structure and formation energy", "method": {"name": "r²SCAN", "program": "dft", "known_error": "On alloys and other crystals with few anions or none in our tests, it missed measured formation enthalpies by 0.05 eV per atom and volumes by 1.5% on average. Its competing phases and elements may have used any of our builds. Put on one zero, their energies agreed within 0.13 meV per atom in nine of ten, but about one magnetic run in fifty ended in another state."}, "notes": ["A learned potential took the relaxation's first steps, and DFT finished it. No distortion of lower symmetry was looked for, except any that an order of spins or orbitals brings, so the crystal may be unstable against one.", "The values with spin–orbit coupling rest on a further run, with no atom moved. All the others leave it out.", "The hull is built from a list of measured and predicted phases of these elements, in the same method. Most of those were relaxed by a learned potential and then loosely by DFT, which in a few left the potential's cell as it was.", "In our tests the cohesive energies of 22 transition metals missed by 0.4 eV per atom on average, and a compound carries its elements' errors in proportion.", "The states at the Fermi level are averaged over about 0.1 eV.", "The formation energy is relative to hcp Y (ferromagnetic in r²SCAN, unlike the real metal; the moments lower that metal by about 40 meV per Y atom), fcc Rh, grey Sn and diamond Ge.", "Our list of phases has no other structure of this formula, so none was compared.", "r²SCAN puts grey tin, the reference for Sn, about 0.1 eV per atom too far below white tin, the metal (against the real difference in Mehl et al., arXiv:2010.07168). So a metal's formation energy can be about 0.1 eV too high for each Sn atom, as our fit to measured intermetallics also finds, with a wide scatter. That changes its energy above the hull only where elemental Sn is a competing phase."], "structure": {"cell": {"a": 7.472, "c": 4.205}, "sites": [["Y", "3f", 0.4059, 0, 0], ["Rh", "1a", 0, 0, 0], ["Sn", "3g", 0.7578, 0, 0.5], ["Ge", "2d", "1/3", "2/3", 0.5]], "relaxed_in": "r²SCAN", "before_relaxation": {"source": "a calculated one from the Alexandria database", "space_group": "P-62m", "cell": {"a": 7.53, "c": 4.207}, "sites": [["Y", "3f", 0.4057, 0, 0], ["Rh", "1a", 0, 0, 0], ["Sn", "3g", 0.756, 0, 0.5], ["Ge", "2d", "1/3", "2/3", 0.5]]}}, "values": {"formation_energy_eV_per_atom": -0.726, "energy_above_hull_meV_per_atom": 78, "cohesive_energy_eV_per_atom": 4.65, "band_gap_eV": 0.0, "states_at_fermi_level_per_eV_per_atom": 0.66, "unenhanced_sommerfeld_coefficient_mJ_per_K2_per_mol_of_atoms": 1.55, "density_g_per_cm3": 7.11, "volume_Å3_per_atom": 22.59, "magnetic_order": "none", "formation_energy_with_spin_orbit_eV_per_atom": -0.725, "band_gap_with_spin_orbit_eV": 0.0, "states_at_fermi_level_with_spin_orbit_per_eV_per_atom": 0.66, "dimensions_of_bonding": 3, "is_polar": false, "nearest_neighbours_Å": {"Rh–Sn": 2.77, "Sn–Ge": 2.89, "Y–Rh": 3.03}, "neighbours": {"Y": "1 Rh at 3.03 Å, 4 Ge at 3.09 Å and 6 Sn (2 at 3.37 and 4 at 3.38 Å)", "Rh": "6 Sn at 2.77 Å and 3 Y at 3.03 Å", "Sn": "2 Rh at 2.77 Å, 2 Ge at 2.89 Å, 2 Sn at 3.13 Å and 6 Y (2 at 3.37 and 4 at 3.38 Å)", "Ge": "3 Sn at 2.89 Å and 6 Y at 3.09 Å"}, "shortest_distances_of_other_pairs_Å": {"Y–Y": 3.93}, "lowest_mixture_of_other_formulas": [{"formula": "YSn2", "space_group": "Cmcm", "share_of_atoms": 0.5, "formation_energy_eV_per_atom": -0.639, "structure_is_from": "the Materials Project"}, {"formula": "Y2RhGe2", "space_group": "C2/m", "share_of_atoms": 0.278, "formation_energy_eV_per_atom": -1.028, "structure_is_by_analogy": true}, {"formula": "YRhGe2", "space_group": "Immm", "share_of_atoms": 0.222, "formation_energy_eV_per_atom": -0.895, "structure_is_by_analogy": true}], "energy_above_that_mixture_meV_per_atom": 78}, "notes_on_the_results": {"notes": ["No lower state came from starting with parallel or opposed spins."]}, "run_times": {"relaxation_and_ground_state": ["The learned potential PET-MAD, first guess at the structure, which DFT may not use (9 atoms): 14 s on 4 vCPUs (AMD EPYC).", "r²SCAN single point, 9 runs (9 atoms): from 10 s (225 k-points, light settings) to 20 s (588 k-points) on 4 vCPUs (AMD EPYC), summing to 2.1 min.", "r²SCAN single point, 3 runs (18 atoms, spin-polarised, light settings): from 14 s (5×5×5 k-mesh) to 36 s (162 k-points) on 16 vCPUs (AMD EPYC), summing to 80 s.", "r²SCAN relaxation (9 atoms, 225 k-points, 5 steps): 20 s on 4 vCPUs (AMD EPYC).", "r²SCAN relaxation (9 atoms, 588 k-points, 3 steps): 23 s on 16 vCPUs (AMD EPYC).", "r²SCAN single point with band energies (9 atoms, 270 k-points, bands at 120 k-points): 13 s on 16 vCPUs (AMD EPYC).", "r²SCAN single point with density of states (9 atoms, 112 k-points, 896-point k-mesh for the density of states): 19 s on 4 vCPUs (AMD EPYC).", "r²SCAN+SOC single point with density of states (9 atoms, 112 k-points, 896-point k-mesh for the density of states): 21 s on 16 vCPUs (AMD EPYC).", "Together these used 49 vCPU-minutes."]}}